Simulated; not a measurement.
{"step": "Ta(CH3)Cl* → TaCl* + CH3*", "face": "Al₃Ta(110)", "about": "Part of a network of reactions for the thermal atomic layer deposition of Al3Ta on itself. The slab was cut from the crystal at rev-vdW-DF2's lattice (a = 3.846, c = 8.550 Å), and is 8.1 Å thick, with its lowest 57% of atoms held and Al outermost. In rev-vdW-DF2 it had the lowest surface energy of 23 endings of 9 low-index faces that aren't polar, each in its smallest cell, at chemical potentials midway between those of the film's equilibria with its two neighbouring solids. In rev-vdW-DF2's tests of this slab with Cl, CO and an adatom, a finer k-mesh than the energies' moved an energy of adsorption by up to 0.01 eV (0.7%), a wider cell (where the site was the same) by 0.01 eV (0.6%), and more held layers by 0.04 eV (2.3%), where the percentages are of those energies' mean size.", "method": "Plane-wave PAW DFT in our DFT code. rev-vdW-DF2 made the structures and vibrations, from starts that learned potentials proposed, and r²SCAN+rVV10, optB88-vdW and RPBE are single points on those structures. optB88-vdW is close kin to rev-vdW-DF2, so their agreement shows little, and RPBE has no dispersion, so it binds large fragments too weakly. A star marks what is adsorbed. Each fragment is alone in its cell on a clean face, where a film that grows is crowded and rough. Energies are electronic, with no zero-point energy unless they say so. The slab is Al66Ta18, with its lowest 48 atoms held, in a cell of 1.40 nm² by 25 Å, with a dipole correction. Its k-mesh is 2×2 shifted for structures and 3×3 for energies, which are extrapolated from a Gaussian smearing of 0.2 eV. Each energy had a search for lower electronic states. rev-vdW-DF2's also tested for a magnet, and the other methods have spin only where it found one. Wavenumbers are with the slab held still, so by the reduced mass the stretch of a bond to one of its atoms is too low, by up to about half where that atom is much the lighter. Reactants and products are each at their lowest found, and apart, from runs that aren't among those timed here. Atoms count as bonded within 1.22 times the sum of their covalent radii plus 0.1 Å, and hollows of different stacking aren't told apart.", "search": "The learned potential PET-MAD began 18 scans and 40 guesses with the bonds half made, and refined the lowest, which it also tried at 24 other places. Another learned potential climbed from 32 copies of the lowest tops. DFT tried 3 of the lowest paths, and a lower one may exist. Moves between sites and conformers are taken to be faster than the step. One calculator jumped between all these structures, which is the likely cause of any warning on its trajectory's energy.", "known_errors": ["Against 15 barriers of small molecules on Ru, Rh, Ir and NiAl, derived from measurements (three are those of functionals that match molecular beams, one of them RPBE), the mean absolute error was 0.41 eV (46% of the mean size) in rev-vdW-DF2, 0.50 (55%) in r²SCAN+rVV10, 0.35 (39%) in optB88-vdW and 0.16 (18%) in RPBE. On average rev-vdW-DF2 put the 7 from the gas 0.56 eV (77%) too low, the 5 splittings on the surface 0.29 eV (31%) too low and the 3 recombinations 0.28 eV (22%) too high. In rev-vdW-DF2, 29 differences between them of over 0.2 eV (0.87 on average) were 58% off, and 86% had the right sign. So rev-vdW-DF2 missed our pass mark (0.2 eV and 25%, with differences under 50% off and 85% right in sign). RPBE met it. Trends between faces are barely tested. No measured case had a halogen, a precursor or a large ligand, or was on Mo or a silicide.", "In all 26 whole reactions that were checked against tabulated enthalpies (of metal halides, carbonyls and RuO₄), all four methods put the way from the gaseous precursor to the film too far uphill, by a mean 1.6 to 1.9 eV a molecule (47% to 57% of the mean size). Their spread doesn't show this error, and how it's shared among the steps is unknown.", "A random 162 steps were searched again on PET-MAD alone, about three times as hard and from another seed. In rev-vdW-DF2 its top was over 0.1 eV lower (about 14% of a typical barrier) in 24, and that much higher in 11. Only 10 of the lower ones were converged saddles that lead to the products, and those were at most 0.5 eV lower.", "As a test of the program alone, VASP made r²SCAN+rVV10 single points on the same structures for 1099 steps of smaller fragments without spin. Its barriers differed from our DFT code's by a mean 0.004 eV (0.6% of their mean size), and by at most 0.03."], "outcome": "The top is a saddle that was converged on DFT's forces, with a negative curvature along its mode. DFT relaxations from its two sides gave the structures before and after it. Those could stop at 0.05 eV/Å, so either may be a shelf and no true minimum.", "top_above_the_reactants_eV": {"rev-vdW-DF2": 0.78, "r²SCAN+rVV10": 0.81, "optB88-vdW": 0.75, "RPBE": 0.77, "range": "0.06 eV, 8% of their mean size (0.06 eV without RPBE)"}, "reaction_energy_eV": {"rev-vdW-DF2": 0.38, "r²SCAN+rVV10": 0.38, "optB88-vdW": 0.32, "RPBE": 0.17, "range": "0.21 eV, 67% of their mean size (0.06 eV without RPBE)", "signs": "agree"}, "rates": {"about": "By transition-state theory, at kT/h over the highest in free energy of the top and the two sides, with no tunnelling, diffusion or count of equivalent paths. Where two fragments meet, a constant is per site, and is to be multiplied by both coverages. The adsorbate's atoms vibrate harmonically on a rigid slab, with imaginary modes and those under 50 cm⁻¹ raised to that, which understates the entropy of what is loosely bound.", "°C": [200, 300, 400], "forward": {"rev-vdW-DF2_zero_point_change_to_the_top_eV": 0.0, "rev-vdW-DF2_prefactor_over_the_top_at_300_°C_per_s": "3.1e+12", "log10_rate_constant_per_s": {"rev-vdW-DF2": [4.2, 5.6, 6.7], "r²SCAN+rVV10": [3.9, 5.4, 6.5], "optB88-vdW": [4.5, 5.9, 6.9], "RPBE": [4.4, 5.8, 6.8], "range": [0.6, 0.5, 0.4], "range_without_RPBE": [0.6, 0.5, 0.4]}}, "backward": {"rev-vdW-DF2_zero_point_change_to_the_top_eV": -0.02, "rev-vdW-DF2_prefactor_over_the_top_at_300_°C_per_s": "8.6e+11", "log10_rate_constant_per_s": {"rev-vdW-DF2": [7.8, 8.5, 9.0], "r²SCAN+rVV10": [7.5, 8.3, 8.8], "optB88-vdW": [7.6, 8.3, 8.9], "RPBE": [5.8, 6.8, 7.6], "range": [2.0, 1.7, 1.4], "range_without_RPBE": [0.3, 0.2, 0.2]}}}, "in_rev-vdW-DF2": {"apart": {"Ta(CH3)Cl*": "Ta to 4 Al and 1 Ta", "TaCl*": "Ta to 5 Al", "CH3*": "C to 1 Al"}, "along_the_path": {"before": {"eV_against_the_top_on_the_structures_mesh": -0.42, "parting_Ta1–C2_Å": 2.22, "bonded": "Ta to 5 Al; C to 1 Al"}, "top": {"eV_against_the_top_on_the_structures_mesh": 0.0, "parting_Ta1–C2_Å": 3.33, "bonded": "Ta to 3 Al and 1 Ta; C to 1 Al"}, "after": {"eV_against_the_top_on_the_structures_mesh": -0.27, "parting_Ta1–C2_Å": 4.62, "bonded": "Ta to 5 Al and 1 Ta; C to 1 Al"}}, "at_the_top": {"bonds_to_the_slab_Å": {"Ta1–Al(s)": [2.6, 2.61, 2.76], "Ta1–Ta(s)": [2.73], "C2–Al(s)": [2.02]}, "own_bonds_Å": {"C2–H3": 1.12, "C2–H4": 1.1, "C2–H5": 1.1, "Ta1–Cl6": 2.31}, "bader_charge_e": -1.54, "bader_charges_e": {"Ta1": -0.2, "C2": -0.67, "H3": -0.07, "H4": 0.0, "H5": 0.01, "Cl6": -0.6}, "work_function_eV": {"clean": 4.01, "with_it": 4.35}, "d_band_centre_of_the_bonded_atoms_when_clean_eV": 0.47, "largest_move_of_a_slab_atom_Å": 0.37, "wavenumbers_cm-1": "22 53 59 82 106 116 135 137 347 444 545 621 1175 1350 1384 2763 2939 3004", "structure_Å": "Ta1 0.00 0.00 1.17; C2 -2.53 -1.79 2.36; H3 -1.82 -1.00 2.69; H4 -3.50 -1.47 2.78; H5 -2.21 -2.72 2.87; Cl6 1.36 -0.07 3.04; Ta(s) 1.33 0.03 -1.21; Al(s) -1.40 -0.04 -1.20; Al(s) -0.05 2.36 0.07; Al(s) -0.02 -2.32 -0.01; Al(s) -2.65 -2.05 0.36"}}, "doubts": ["Some of these results are doubtful; see the notes after them."], "notes_on_the_results": {"doubts": ["On a rigid slab the saddle has no imaginary mode, so its lowest one is left out of the rates."]}, "run_times": ["a search for a fragment's poses with the learned potential PET-MAD (90 atoms): 376 s on 16 vCPUs (AMD EPYC).", "a search for a step's saddles with the learned potential PET-MAD (90 atoms): 1,095 s on 16 vCPUs (AMD EPYC).", "rev-vdW-DF2 search for a saddle and its ends in our DFT code, with the learned potential PET-MAD choosing the steps, 2 runs (90 atoms): 3,468 to 5,520 s each on 16 vCPUs (Intel Xeon).", "rev-vdW-DF2 relaxation of a slab in our DFT code (84 atoms): 35 s on 16 vCPUs (AMD EPYC).", "rev-vdW-DF2 single point on a slab in our DFT code, with a search for lower electronic states, 3 runs (84 to 90 atoms): 18 to 240 s each on 16 vCPUs (AMD EPYC).", "r²SCAN+rVV10 single point on a slab in our DFT code, with a search for lower electronic states, 2 runs (84 to 90 atoms): 126 to 205 s each on 16 vCPUs (AMD EPYC).", "optB88-vdW single point on a slab in our DFT code, with a search for lower electronic states, 2 runs (84 to 90 atoms): 29 to 102 s each on 16 vCPUs (AMD EPYC).", "RPBE single point on a slab in our DFT code, with a search for lower electronic states, 2 runs (84 to 90 atoms): 28 to 62 s each on 16 vCPUs (AMD EPYC, Intel Xeon).", "searches for saddles and their ends with a learned potential, and not DFT (90 atoms): 30 s on one shared H100.", "rev-vdW-DF2 force constants of an adsorbate by finite differences in our DFT code (90 atoms): 1,204 s on 16 vCPUs (AMD EPYC)."]}